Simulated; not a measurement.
{"formula": "CuInSeS", "space_group": "I2_12_12_1", "property": "Seebeck coefficient against doping and temperature", "of": {"carriers": "electrons"}, "method": {"name": "Boltzmann equation at a constant relaxation time, on r²SCAN's bands with spin–orbit coupling", "program": "The DFT code and BoltzTraP2 26.3.1", "known_error": "In our tests on 18 doped crystals with gaps under 1 eV in r²SCAN, it missed 76 measured coefficients by 24 μV/K in the median, and nine in ten by under 100."}, "notes": ["BoltzTraP2 interpolated the bands from 209 k-points that symmetry leaves distinct, and misses further points near the edges by about 3 meV.", "The undoped values hang on the gap, and the coefficient above all on the assumption that electrons and holes have the same relaxation time. At 300 K they hold only for a perfect crystal, since a real one's defects can outnumber so few carriers.", "Each mass is that of one parabolic band with as many electrons and the same conductivity or Seebeck coefficient. Those are of the electrons alone, and count the undoped crystal's own among them.", "The values without an axis are for grains of all orientations side by side.", "While one sign of carrier conducts, the coefficient depends on how the relaxation time changes with energy, and not on its length. The second set of values has scattering in proportion to the density of states, which in doped crystals missed measurements by more, nearly always falling short, and sometimes had the wrong sign.", "Doping only moves the Fermi level in the static crystal's bands, which is crude at 10²¹ per cm³. Phonon drag and polarons are left out, and whether the crystal can be so doped or so heated isn't calculated.", "The remaining notes are on the crystal's structure and ground state.", "r²SCAN puts Cu's and Ag's filled d levels too high, so such a compound's gap is typically 0.6 to 1.1 eV too narrow, and can close."], "caution": "Some of these results are doubtful; see the notes after them.", "structure": {"cell": {"a": 5.654, "b": 5.663, "c": 11.411}, "sites": [["Cu", "4c", 0, 0.25, 0.1399], ["In", "4c", 0, 0.25, 0.6274], ["Se", "4b", 0.25, 0.464, 0], ["S", "4a", 0.2276, 0, 0.25]], "relaxed_in": "r²SCAN", "starting_structure": "a calculated one from the Materials Project"}, "values": {"net_doping_per_cm3": [1e+18, 1e+19, 1e+20, 1e+21], "seebeck_coefficient_microvolt_per_K": {"300 K": [-145, -54, null, null], "600 K": [-140, -105, null, null], "900 K": [-99, -117, null, null]}, "seebeck_coefficient_with_scattering_by_density_of_states_microvolt_per_K": {"300 K": [-78, -8, null, null], "600 K": [-99, -30, null, null], "900 K": [-73, -48, null, null]}, "seebeck_coefficient_by_axis_microvolt_per_K": {"a": {"300 K": [-146, -55, null, null], "600 K": [-142, -106, null, null], "900 K": [-101, -118, null, null]}, "b": {"300 K": [-145, -54, null, null], "600 K": [-142, -106, null, null], "900 K": [-100, -118, null, null]}, "c": {"300 K": [-143, -53, null, null], "600 K": [-137, -104, null, null], "900 K": [-94, -114, null, null]}}, "conductivity_over_relaxation_time_1e18_per_ohm_m_s": {"300 K": [0.38, 2.3, null, null], "600 K": [0.68, 2.2, null, null], "900 K": [1.8, 2.5, null, null]}, "conductivity_over_relaxation_time_by_axis_1e18_per_ohm_m_s": {"a": {"300 K": [0.36, 2.3, null, null], "600 K": [0.66, 2.1, null, null], "900 K": [1.7, 2.5, null, null]}, "b": {"300 K": [0.39, 2.5, null, null], "600 K": [0.71, 2.3, null, null], "900 K": [1.9, 2.6, null, null]}, "c": {"300 K": [0.37, 2.2, null, null], "600 K": [0.66, 2.1, null, null], "900 K": [1.7, 2.4, null, null]}}, "undoped_seebeck_coefficient_microvolt_per_K": {"300 K": -260, "600 K": -128, "900 K": -94}, "undoped_seebeck_coefficient_with_scattering_by_density_of_states_microvolt_per_K": {"300 K": -259, "600 K": -114, "900 K": -76}, "undoped_seebeck_coefficient_by_axis_microvolt_per_K": {"a": {"300 K": -262, "600 K": -130, "900 K": -96}, "b": {"300 K": -263, "600 K": -130, "900 K": -95}, "c": {"300 K": -254, "600 K": -125, "900 K": -89}}, "undoped_conductivity_over_relaxation_time_1e18_per_ohm_m_s": {"300 K": 0.036, "600 K": 0.57, "900 K": 1.7}, "undoped_conductivity_over_relaxation_time_by_axis_1e18_per_ohm_m_s": {"a": {"300 K": 0.035, "600 K": 0.55, "900 K": 1.7}, "b": {"300 K": 0.038, "600 K": 0.6, "900 K": 1.8}, "c": {"300 K": 0.036, "600 K": 0.56, "900 K": 1.6}}, "undoped_carriers_of_each_sign_per_cm3": {"300 K": 7.8e+16, "600 K": 1.8e+18, "900 K": 7.5e+18}, "fermi_level_above_the_conduction_band_bottom_eV": {"300 K": [0.05, 0.21, null, null], "600 K": [0.06, 0.19, null, null], "900 K": [0.12, 0.18, null, null]}, "conductivity_mass_in_electron_masses": {"300 K": [0.075, 0.12, null, null], "600 K": [0.1, 0.13, null, null], "900 K": [0.14, 0.15, null, null]}, "seebeck_mass_in_electron_masses": {"300 K": [0.058, 0.085, null, null], "600 K": [0.074, 0.091, null, null], "900 K": [0.096, 0.1, null, null]}, "highest_power_factor_over_relaxation_time_1e10_W_per_m_K2_s": {"300 K": 0.79, "600 K": 2.4, "900 K": 4.9}, "doping_at_that_power_factor_per_cm3": {"300 K": 2e+18, "600 K": 2e+19, "900 K": 6e+19}, "seebeck_coefficient_at_that_power_factor_microvolt_per_K": {"300 K": -122, "600 K": -90, "900 K": -79}, "with_a_coefficient_of_at_least_100_microvolt_per_K": {"highest_power_factor_over_relaxation_time_1e10_W_per_m_K2_s": {"600 K": 2.4, "900 K": 4.7}, "doping_at_that_power_factor_per_cm3": {"600 K": 1e+19, "900 K": 3e+19}, "seebeck_coefficient_at_that_power_factor_microvolt_per_K": {"600 K": -101, "900 K": -100}}, "gap_of_these_bands_eV": 0.19}, "ground_state": {"method": "r²SCAN", "program": "dft", "energy_above_hull_meV_per_atom": 5, "magnetic_order": "none"}, "notes_on_the_results": {"notes": ["The undoped crystal's own electrons and holes change the coefficient by 10 μV/K or more up to 10¹⁸ per cm³ at 600 K and up to 10¹⁹ at 900 K, and the second set's often at heavier doping and lower temperature too. Those values hang on the gap, and on giving electrons and holes the same relaxation time. r²SCAN usually makes a gap too narrow. HSE06 gives these bands a gap of 0.97 eV.", "The bands have a gap of 0.19 eV, against a gap of 0.20 eV without spin–orbit coupling.", "Within 0.3 eV of their bottom, the conduction bands have minima at Γ (one valley).", "A null Seebeck coefficient at one doping is where the Fermi level would lie over 0.5 eV beyond the gap, which wasn't calculated.", "The highest power factor is sought among the dopings of 10¹⁷ to 10²¹ per cm³ that give the coefficient the carriers' own sign, and leave the Fermi level within 0.5 eV of the gap. At 600 and 900 K its coefficient is under 100 μV/K in size, so the carriers' own conduction of heat would leave a poor thermoelectric."]}, "run_times": {"this_property": ["r²SCAN+SOC single point with band energies, 4 runs (8 atoms, 96 k-points): from 15 s (bands at 17 k-points) to 35 s (bands at 103 k-points) on 16 vCPUs (AMD EPYC), summing to 99 s.", "BoltzTraP2, band interpolation and Boltzmann transport (8 atoms, 12 bands, 209 irreducible k-points): 13 s on 4 vCPUs (AMD EPYC).", "BoltzTraP2, band interpolation and search for valleys (8 atoms, 12 bands, 209 irreducible k-points): 9 s on 4 vCPUs (AMD EPYC).", "Together these used 28 vCPU-minutes."]}}